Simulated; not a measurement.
{"formula": "PdC10N2H8I2Cl2", "space_group": "P-1", "property": "refractive index and optical absorption", "method": {"name": "r²SCAN+rVV10 by independent particles, moved to HSE06's gap, without excitons, local fields, phonons or spin–orbit coupling", "program": "dft", "known_error": "In our tests on three crystals of molecules or rare-gas atoms the refractive index was 6 to 9% too high, partly because their relaxed cells are denser than the measured ones."}, "notes": ["If p, d or f levels of I form a band edge, spin–orbit coupling mixes them, which can brighten a weak or forbidden transition, though not one that parity forbids, and can shrink the spread between polarisations.", "If this gap lies between the filled and the empty d levels of Pd, excitations within that shell can absorb light far below it.", "The onsets rest on HSE06's gap, which is too narrow in such crystals, and leave out excitons, which lower a real edge and so take back much of that error, or reverse it. In our two tests, that gap lay 0.3 and 0.4 eV above the measured edge of absorption.", "Coordinates of k are in the reciprocal axes of the conventional cell.", "The remaining notes are on the crystal's structure and ground state.", "In a crystal of molecules, the gap in r²SCAN+rVV10 was typically 35 to 45% narrower than by G₀W₀ in our tests."], "values": {"refractive_index_at_long_wavelengths": 1.93, "electronic_permittivity": 3.71, "refractive_index_at_589_nm": 1.98, "refractive_index_at_589_nm_by_polarisation": {"nearly perpendicular to the bc plane": 1.76, "at 5° from b": 1.98, "at 11° from c": 2.17}, "birefringence_at_long_wavelengths": 0.37, "birefringence_at_589_nm": 0.409, "abbe_number": 24, "onset_of_direct_absorption_at_1_per_μm_eV": 4.03, "onset_above_band_gap_eV": 0.39, "onset_of_direct_absorption_at_10_per_μm_eV": 4.84, "direct_absorption_at_589_nm_per_μm": 0, "efficiency_of_an_ideal_solar_cell_0.5_μm_thick_by_direct_absorption_percent": 0.2}, "structure": {"cell": {"a": 4.101, "b": 8.366, "c": 10.131, "alpha": 90.89, "beta": 97.14, "gamma": 102.23}, "sites": [["N", "2i", 0.0334, 0.1741, 0.8643], ["H", "2i", 0.0978, 0.5118, 0.6106], ["H", "2i", 0.1168, 0.4495, 0.1759], ["H", "2i", 0.1586, 0.6781, 0.0154], ["H", "2i", 0.2151, 0.0333, 0.7334], ["Pd", "1a", 0, 0, 0], ["C", "2i", 0.0375, 0.5616, 0.1983], ["C", "2i", 0.0598, 0.6857, 0.109], ["C", "2i", 0.0785, 0.4157, 0.6814], ["C", "2i", 0.1437, 0.1492, 0.748], ["C", "2i", 0.1648, 0.2682, 0.6536], ["I", "2i", 0.2975, 0.2214, 0.466], ["Cl", "2i", 0.4034, 0.1763, 0.1474]], "relaxed_in": "r²SCAN+rVV10", "starting_structure": "a measured one from the Crystallography Open Database"}, "ground_state": {"method": "r²SCAN+rVV10", "program": "dft", "energy_above_hull_meV_per_atom": 310, "magnetic_order": "none"}, "notes_on_the_results": {"notes": ["Every transition is moved up by 1.41 eV, which makes the least direct gap 3.64 eV, as in HSE06. That is also its band gap.", "The transition across r²SCAN+rVV10's least direct gap, at the zone-boundary point k = (0.5, −0.5, 0), is forbidden or nearly so: its Kane energy 2|p|²/m is under 0.01 eV. The first transition at that point whose mean Kane energy is 1 eV or more lies 1.50 eV higher.", "Direct absorption that is under 1 per μm, but can still matter in a thick piece, begins at the least direct gap of 3.64 eV.", "Some polarisation reaches 1 per μm at 3.94 eV, and at 4.47 eV all of them do, a spread of 0.53 eV. The first polarisation lies at 21° from c and the last at 4° from a, 59° apart. In between, the strongest absorption falls back to 0.56 per μm, at 4.34 eV.", "Up to 11 eV, the mean ε₂, smoothed by 0.1 eV, has peaks of 5.5 at 6.2 eV and 4.1 at 9.4 eV."]}, "run_times": {"this_property": ["HSE06 single point with band energies (25 atoms, 36 k-points, bands at 4 k-points): 24 s on 16 vCPUs (AMD EPYC).", "r²SCAN+rVV10 single point with independent-particle optics (25 atoms, 56 k-points, 141 bands, k·p interpolation between the k-points): 25 s on 16 vCPUs (AMD EPYC).", "r²SCAN+rVV10 single point with independent-particle optics (25 atoms, 56 k-points, 1 k-point for the optics, 41 empty bands): 19 s on 16 vCPUs (AMD EPYC).", "Together these used 18 vCPU-minutes."]}}